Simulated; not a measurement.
{"series": "on several surfaces: SiH₃(NSi₂H₆) dissociates at its bond to NSi₂H₆", "what_changes": "the surface", "about": "These values are gathered from the members' own records, and the series may have further members that aren't given here. A pair of members is compared in the methods that have both. The methods disagree on it if two put it in opposite orders, each by more than any stated margin, and it's otherwise too close to tell if one is within that margin. Signs are counted likewise. A percentage is null where the mean size is within the margin. Agreement between methods doesn't show that they're right.", "quantities": [{"quantity": "the barrier from the lowest earlier minimum on the surface to the saddle, in eV", "methods_and_checks": ["Plane-wave PAW DFT on slabs in VASP 6.6.1, with no zero-point terms. A learned potential proposed the structures, r²SCAN+rVV10 converged them, and any other method is a single point on those. This sort of step missed our check against measurements. Against 2 measured activation energies of water's and methanol's sticking on Si(001), with zero-point terms added, r²SCAN+rVV10 was off by 0.45 eV on average (123% of their mean size), and too low in each. On the same structures the error was 0.27 eV (74%) in HSE06-D3(BJ), 0.33 eV (92%) in rev-vdW-DF2, 0.15 eV (40%) in RPBE. An apparent activation energy of sticking is only a rough measure of the saddle's energy from the gas. No precursor was checked. These checks, and any counts of repeated searches, are from calculations in our DFT code, another code. On our DFT code's structures for 81 cases, VASP's barriers and energies differed from that code's by a mean 0.016 eV in r²SCAN+rVV10 (1.4% of their mean size), by 0.009 eV or less in HSE06-D3(BJ) and RPBE (under 1%), and by 0.031 eV in rev-vdW-DF2 (3%). In the 38 quickest of 64 cases that were repeated whole, r²SCAN+rVV10's values differed by a median 0.013 eV (1%). But three of those searches ended with another path or site, and had values up to fourfold, or 1.5 eV, apart. RPBE has no dispersion term, so can put a state that dispersion binds, as it does a large adsorbed molecule, far too high. The methods' agreement is therefore also counted without it."], "members": [{"member": "bare Si(100), with buckled dimers (p(2×2))", "note": "Its own record lists a doubt.", "r²SCAN+rVV10": 0.21, "HSE06-D3(BJ)": 0.19, "rev-vdW-DF2": 0.18, "RPBE": 0.22}, {"member": "bare monoclinic HfO₂(-111)", "note": "Its own record lists a doubt.", "r²SCAN+rVV10": 0.09, "HSE06-D3(BJ)": 0.11, "rev-vdW-DF2": 0.09, "RPBE": 0.05}, {"member": "bare α-Al₂O₃(0001)", "note": "Only a part of the step has a saddle."}], "agreement": {"margin": 0.03, "all methods but RPBE": {"on_each_member's_sign": {"agree": 2, "disagree": 0}, "on_each_pair's_order": {"agree": 1, "disagree": 0}}, "all methods": {"on_each_member's_sign": {"agree": 2, "disagree": 0}, "on_each_pair's_order": {"agree": 1, "disagree": 0}}, "HSE06-D3(BJ) against r²SCAN+rVV10": {"on_each_member's_sign": {"agree": 2, "disagree": 0}, "on_each_pair's_order": {"agree": 1, "disagree": 0}, "mean_difference": 0.0, "mean_absolute_difference_as_percent_of_the_mean_size": 13.3, "mean_absolute_difference_in_changes_between_members_as_percent_of_their_mean_size": 33.3}, "rev-vdW-DF2 against r²SCAN+rVV10": {"on_each_member's_sign": {"agree": 2, "disagree": 0}, "on_each_pair's_order": {"agree": 1, "disagree": 0}, "mean_difference": -0.015, "mean_absolute_difference_as_percent_of_the_mean_size": 10.0, "mean_absolute_difference_in_changes_between_members_as_percent_of_their_mean_size": 25.0}, "RPBE against r²SCAN+rVV10": {"on_each_member's_sign": {"agree": 2, "disagree": 0}, "on_each_pair's_order": {"agree": 1, "disagree": 0}, "mean_difference": -0.015, "mean_absolute_difference_as_percent_of_the_mean_size": 16.7, "mean_absolute_difference_in_changes_between_members_as_percent_of_their_mean_size": 41.7}}}, {"quantity": "the largest rise on the whole way from the reactants to the products, any desorption included, in eV", "methods_and_checks": ["Plane-wave PAW DFT on slabs in VASP 6.6.1, with no zero-point terms. A learned potential proposed the structures, r²SCAN+rVV10 converged them, and any other method is a single point on those. This sort of step missed our check against measurements. Against 2 measured activation energies of water's and methanol's sticking on Si(001), with zero-point terms added, r²SCAN+rVV10 was off by 0.45 eV on average (123% of their mean size), and too low in each. On the same structures the error was 0.27 eV (74%) in HSE06-D3(BJ), 0.33 eV (92%) in rev-vdW-DF2, 0.15 eV (40%) in RPBE. An apparent activation energy of sticking is only a rough measure of the saddle's energy from the gas. No precursor was checked. These checks, and any counts of repeated searches, are from calculations in our DFT code, another code. On our DFT code's structures for 81 cases, VASP's barriers and energies differed from that code's by a mean 0.016 eV in r²SCAN+rVV10 (1.4% of their mean size), by 0.009 eV or less in HSE06-D3(BJ) and RPBE (under 1%), and by 0.031 eV in rev-vdW-DF2 (3%). In the 38 quickest of 64 cases that were repeated whole, r²SCAN+rVV10's values differed by a median 0.013 eV (1%). But three of those searches ended with another path or site, and had values up to fourfold, or 1.5 eV, apart. RPBE has no dispersion term, so can put a state that dispersion binds, as it does a large adsorbed molecule, far too high. The methods' agreement is therefore also counted without it."], "members": [{"member": "bare Si(100), with buckled dimers (p(2×2))", "note": "Its own record lists a doubt.", "r²SCAN+rVV10": 0.21, "HSE06-D3(BJ)": 0.19, "rev-vdW-DF2": 0.18, "RPBE": 0.57}, {"member": "bare monoclinic HfO₂(-111)", "note": "Its own record lists a doubt.", "r²SCAN+rVV10": 0.09, "HSE06-D3(BJ)": 0.11, "rev-vdW-DF2": 0.09, "RPBE": 0.32}, {"member": "bare α-Al₂O₃(0001)", "note": "Its own record lists a doubt. One of its bonds parts where no saddle was located, so its value may be too low.", "r²SCAN+rVV10": 0.44, "HSE06-D3(BJ)": 0.47, "rev-vdW-DF2": 0.41, "RPBE": 0.48}], "agreement": {"margin": 0.03, "all methods but RPBE": {"on_each_member's_sign": {"agree": 3, "disagree": 0}, "on_each_pair's_order": {"agree": 3, "disagree": 0}}, "all methods": {"on_each_member's_sign": {"agree": 3, "disagree": 0}, "on_each_pair's_order": {"agree": 2, "disagree": 1}}, "HSE06-D3(BJ) against r²SCAN+rVV10": {"on_each_member's_sign": {"agree": 3, "disagree": 0}, "on_each_pair's_order": {"agree": 3, "disagree": 0}, "mean_difference": 0.01, "mean_absolute_difference_as_percent_of_the_mean_size": 9.5, "mean_absolute_difference_in_changes_between_members_as_percent_of_their_mean_size": 14.3}, "rev-vdW-DF2 against r²SCAN+rVV10": {"on_each_member's_sign": {"agree": 3, "disagree": 0}, "on_each_pair's_order": {"agree": 3, "disagree": 0}, "mean_difference": -0.02, "mean_absolute_difference_as_percent_of_the_mean_size": 8.1, "mean_absolute_difference_in_changes_between_members_as_percent_of_their_mean_size": 8.6}, "RPBE against r²SCAN+rVV10": {"on_each_member's_sign": {"agree": 3, "disagree": 0}, "on_each_pair's_order": {"agree": 2, "disagree": 1}, "mean_difference": 0.21, "mean_absolute_difference_as_percent_of_the_mean_size": 85.1, "mean_absolute_difference_in_changes_between_members_as_percent_of_their_mean_size": 91.4}}}, {"quantity": "the saddle's energy from the gas, in eV", "methods_and_checks": ["Plane-wave PAW DFT on slabs in VASP 6.6.1, with no zero-point terms. A learned potential proposed the structures, r²SCAN+rVV10 converged them, and any other method is a single point on those. This sort of step missed our check against measurements. Against 2 measured activation energies of water's and methanol's sticking on Si(001), with zero-point terms added, r²SCAN+rVV10 was off by 0.45 eV on average (123% of their mean size), and too low in each. On the same structures the error was 0.27 eV (74%) in HSE06-D3(BJ), 0.33 eV (92%) in rev-vdW-DF2, 0.15 eV (40%) in RPBE. An apparent activation energy of sticking is only a rough measure of the saddle's energy from the gas. No precursor was checked. These checks, and any counts of repeated searches, are from calculations in our DFT code, another code. On our DFT code's structures for 81 cases, VASP's barriers and energies differed from that code's by a mean 0.016 eV in r²SCAN+rVV10 (1.4% of their mean size), by 0.009 eV or less in HSE06-D3(BJ) and RPBE (under 1%), and by 0.031 eV in rev-vdW-DF2 (3%). In the 38 quickest of 64 cases that were repeated whole, r²SCAN+rVV10's values differed by a median 0.013 eV (1%). But three of those searches ended with another path or site, and had values up to fourfold, or 1.5 eV, apart. RPBE has no dispersion term, so can put a state that dispersion binds, as it does a large adsorbed molecule, far too high. The methods' agreement is therefore also counted without it."], "members": [{"member": "bare Si(100), with buckled dimers (p(2×2))", "note": "Its own record lists a doubt.", "r²SCAN+rVV10": -0.86, "HSE06-D3(BJ)": -1.28, "rev-vdW-DF2": -0.89, "RPBE": 0.57}, {"member": "bare monoclinic HfO₂(-111)", "note": "Its own record lists a doubt.", "r²SCAN+rVV10": -1.67, "HSE06-D3(BJ)": -1.95, "rev-vdW-DF2": -1.36, "RPBE": 0.32}, {"member": "bare α-Al₂O₃(0001)", "note": "Only a part of the step has a saddle."}], "agreement": {"margin": 0.03, "all methods but RPBE": {"on_each_member's_sign": {"agree": 2, "disagree": 0}, "on_each_pair's_order": {"agree": 1, "disagree": 0}}, "all methods": {"on_each_member's_sign": {"agree": 0, "disagree": 2}, "on_each_pair's_order": {"agree": 1, "disagree": 0}}, "HSE06-D3(BJ) against r²SCAN+rVV10": {"on_each_member's_sign": {"agree": 2, "disagree": 0}, "on_each_pair's_order": {"agree": 1, "disagree": 0}, "mean_difference": -0.35, "mean_absolute_difference_as_percent_of_the_mean_size": 27.7, "mean_absolute_difference_in_changes_between_members_as_percent_of_their_mean_size": 17.3}, "rev-vdW-DF2 against r²SCAN+rVV10": {"on_each_member's_sign": {"agree": 2, "disagree": 0}, "on_each_pair's_order": {"agree": 1, "disagree": 0}, "mean_difference": 0.14, "mean_absolute_difference_as_percent_of_the_mean_size": 13.4, "mean_absolute_difference_in_changes_between_members_as_percent_of_their_mean_size": 42.0}, "RPBE against r²SCAN+rVV10": {"on_each_member's_sign": {"agree": 0, "disagree": 2}, "on_each_pair's_order": {"agree": 1, "disagree": 0}, "mean_difference": 1.71, "mean_absolute_difference_as_percent_of_the_mean_size": 135.2, "mean_absolute_difference_in_changes_between_members_as_percent_of_their_mean_size": 69.1}}}, {"quantity": "the adsorption energy, in eV", "methods_and_checks": ["Plane-wave PAW DFT on slabs in VASP 6.6.1, with no zero-point terms. A learned potential proposed the structures, r²SCAN+rVV10 converged them, and any other method is a single point on those. This sort of step missed our check against measurements. Against 2 measured activation energies of water's and methanol's sticking on Si(001), with zero-point terms added, r²SCAN+rVV10 was off by 0.45 eV on average (123% of their mean size), and too low in each. On the same structures the error was 0.27 eV (74%) in HSE06-D3(BJ), 0.33 eV (92%) in rev-vdW-DF2, 0.15 eV (40%) in RPBE. An apparent activation energy of sticking is only a rough measure of the saddle's energy from the gas. No precursor was checked. These checks, and any counts of repeated searches, are from calculations in our DFT code, another code. On our DFT code's structures for 81 cases, VASP's barriers and energies differed from that code's by a mean 0.016 eV in r²SCAN+rVV10 (1.4% of their mean size), by 0.009 eV or less in HSE06-D3(BJ) and RPBE (under 1%), and by 0.031 eV in rev-vdW-DF2 (3%). In the 38 quickest of 64 cases that were repeated whole, r²SCAN+rVV10's values differed by a median 0.013 eV (1%). But three of those searches ended with another path or site, and had values up to fourfold, or 1.5 eV, apart. RPBE has no dispersion term, so can put a state that dispersion binds, as it does a large adsorbed molecule, far too high. The methods' agreement is therefore also counted without it."], "members": [{"member": "bare Si(100), with buckled dimers (p(2×2))", "note": "Its own record lists a doubt.", "r²SCAN+rVV10": -1.07, "HSE06-D3(BJ)": -1.47, "rev-vdW-DF2": -1.08, "RPBE": 0.35}, {"member": "bare monoclinic HfO₂(-111)", "note": "Its own record lists a doubt.", "r²SCAN+rVV10": -1.76, "HSE06-D3(BJ)": -2.07, "rev-vdW-DF2": -1.45, "RPBE": 0.26}, {"member": "bare α-Al₂O₃(0001)", "note": "Its own record lists a doubt. Its adsorbed state lies past the path's highest saddle, and isn't the one in which the gas first binds.", "r²SCAN+rVV10": -2.07, "HSE06-D3(BJ)": -2.32, "rev-vdW-DF2": -1.95, "RPBE": -0.65}], "agreement": {"margin": 0.03, "all methods but RPBE": {"on_each_member's_sign": {"agree": 3, "disagree": 0}, "on_each_pair's_order": {"agree": 3, "disagree": 0}}, "all methods": {"on_each_member's_sign": {"agree": 1, "disagree": 2}, "on_each_pair's_order": {"agree": 3, "disagree": 0}}, "HSE06-D3(BJ) against r²SCAN+rVV10": {"on_each_member's_sign": {"agree": 3, "disagree": 0}, "on_each_pair's_order": {"agree": 3, "disagree": 0}, "mean_difference": -0.32, "mean_absolute_difference_as_percent_of_the_mean_size": 19.6, "mean_absolute_difference_in_changes_between_members_as_percent_of_their_mean_size": 15.0}, "rev-vdW-DF2 against r²SCAN+rVV10": {"on_each_member's_sign": {"agree": 3, "disagree": 0}, "on_each_pair's_order": {"agree": 3, "disagree": 0}, "mean_difference": 0.14, "mean_absolute_difference_as_percent_of_the_mean_size": 9.0, "mean_absolute_difference_in_changes_between_members_as_percent_of_their_mean_size": 32.0}, "RPBE against r²SCAN+rVV10": {"on_each_member's_sign": {"agree": 1, "disagree": 2}, "on_each_pair's_order": {"agree": 3, "disagree": 0}, "mean_difference": 1.62, "mean_absolute_difference_as_percent_of_the_mean_size": 99.2, "mean_absolute_difference_in_changes_between_members_as_percent_of_their_mean_size": 60.0}}}, {"quantity": "the reaction energy, in eV", "methods_and_checks": ["Plane-wave PAW DFT on slabs in VASP 6.6.1, with no zero-point terms. A learned potential proposed the structures, r²SCAN+rVV10 converged them, and any other method is a single point on those. This sort of step missed our check against measurements. Against 2 measured activation energies of water's and methanol's sticking on Si(001), with zero-point terms added, r²SCAN+rVV10 was off by 0.45 eV on average (123% of their mean size), and too low in each. On the same structures the error was 0.27 eV (74%) in HSE06-D3(BJ), 0.33 eV (92%) in rev-vdW-DF2, 0.15 eV (40%) in RPBE. An apparent activation energy of sticking is only a rough measure of the saddle's energy from the gas. No precursor was checked. These checks, and any counts of repeated searches, are from calculations in our DFT code, another code. On our DFT code's structures for 81 cases, VASP's barriers and energies differed from that code's by a mean 0.016 eV in r²SCAN+rVV10 (1.4% of their mean size), by 0.009 eV or less in HSE06-D3(BJ) and RPBE (under 1%), and by 0.031 eV in rev-vdW-DF2 (3%). In the 38 quickest of 64 cases that were repeated whole, r²SCAN+rVV10's values differed by a median 0.013 eV (1%). But three of those searches ended with another path or site, and had values up to fourfold, or 1.5 eV, apart. RPBE has no dispersion term, so can put a state that dispersion binds, as it does a large adsorbed molecule, far too high. The methods' agreement is therefore also counted without it."], "members": [{"member": "bare Si(100), with buckled dimers (p(2×2))", "note": "Its own record lists a doubt.", "r²SCAN+rVV10": -2.58, "HSE06-D3(BJ)": -2.86, "rev-vdW-DF2": -2.45, "RPBE": -1.39}, {"member": "bare monoclinic HfO₂(-111)", "note": "Its own record lists a doubt.", "r²SCAN+rVV10": -2.25, "HSE06-D3(BJ)": -2.55, "rev-vdW-DF2": -1.92, "RPBE": -0.37}, {"member": "bare α-Al₂O₃(0001)", "note": "Its own record lists a doubt.", "r²SCAN+rVV10": -2.39, "HSE06-D3(BJ)": -2.52, "rev-vdW-DF2": -2.33, "RPBE": -0.83}], "agreement": {"margin": 0.03, "all methods but RPBE": {"on_each_member's_sign": {"agree": 3, "disagree": 0}, "on_each_pair's_order": {"agree": 2, "disagree": 0, "too_close_to_tell": 1}}, "all methods": {"on_each_member's_sign": {"agree": 3, "disagree": 0}, "on_each_pair's_order": {"agree": 2, "disagree": 0, "too_close_to_tell": 1}}, "HSE06-D3(BJ) against r²SCAN+rVV10": {"on_each_member's_sign": {"agree": 3, "disagree": 0}, "on_each_pair's_order": {"agree": 2, "disagree": 0, "too_close_to_tell": 1}, "mean_difference": -0.237, "mean_absolute_difference_as_percent_of_the_mean_size": 9.8, "mean_absolute_difference_in_changes_between_members_as_percent_of_their_mean_size": 51.5}, "rev-vdW-DF2 against r²SCAN+rVV10": {"on_each_member's_sign": {"agree": 3, "disagree": 0}, "on_each_pair's_order": {"agree": 3, "disagree": 0}, "mean_difference": 0.173, "mean_absolute_difference_as_percent_of_the_mean_size": 7.2, "mean_absolute_difference_in_changes_between_members_as_percent_of_their_mean_size": 81.8}, "RPBE against r²SCAN+rVV10": {"on_each_member's_sign": {"agree": 3, "disagree": 0}, "on_each_pair's_order": {"agree": 3, "disagree": 0}, "mean_difference": 1.54, "mean_absolute_difference_as_percent_of_the_mean_size": 64.1, "mean_absolute_difference_in_changes_between_members_as_percent_of_their_mean_size": 209.1}}}]}